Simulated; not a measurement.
{"fragment": "SiH3", "formula": "SiH3", "covered_by": "CH3*, 6 in the cell, or 5.2 a nm²", "face": "NiSi(111)", "about": "Part of a network of reactions for the thermal atomic layer deposition of NiSi on itself. The slab was cut from the crystal at rev-vdW-DF2's lattice (a = 5.156, b = 3.364, c = 5.600 Å), and is 8.2 Å thick, with its lowest 57% of atoms held and Ni and Si outermost. In rev-vdW-DF2 it had the lowest surface energy, by only 1 to 3%, of 39 endings of 9 low-index faces that aren't polar, each in its smallest cell, at chemical potentials midway between those of the film's equilibria with its two neighbouring solids. In rev-vdW-DF2's tests of this slab with Cl, CO and an adatom, a finer k-mesh than the energies' moved an energy of adsorption by up to 0.01 eV (0.8%), a wider cell (where the site was the same) by 0.009 eV (0.7%), and more held layers by 0.03 eV (2.3%), where the percentages are of those energies' mean size.", "method": "Plane-wave PAW DFT in our DFT code. rev-vdW-DF2 made the structures and vibrations, from starts that learned potentials proposed, and r²SCAN+rVV10, optB88-vdW and RPBE are single points on those structures. optB88-vdW is close kin to rev-vdW-DF2, so their agreement shows little. RPBE has no dispersion, so it binds large fragments too weakly, to the slab and to each other. A star marks what is adsorbed. Energies are electronic, with no zero-point energy unless they say so. PET-MAD ran with D3 dispersion. The slab is Ni42Si48, with its lowest 51 atoms held, in a cell of 1.16 nm² by 25 Å, with a dipole correction. Its k-mesh is 2×2 shifted for structures and 3×3 shifted for energies, which are extrapolated from a Gaussian smearing of 0.2 eV. Each energy had a search for lower electronic states. rev-vdW-DF2's also tested for a magnet, and the other methods have spin only where it found one. In a bond or a structure the slab's atoms are marked (s) and the layer's (l), and z is from the slab's highest atom under the layer alone. Atoms count as bonded within 1.22 times the sum of their covalent radii plus 0.1 Å, and hollows of different stacking aren't told apart. Wavenumbers are with the slab held still, so by the reduced mass the stretch of a bond to one of its atoms is too low, by up to about half where that atom is much the lighter. The layer is held still too, so the stretch of a heavy atom's bond to one of its light atoms can be several times too low. The layer's copies are spectators, and whatever the equation names is added to them. Every structure has that same count, which stay whole on the slab but are arranged anew, and its energy is taken against the layer alone, as its own search arranged it, which needn't be the lowest way. What is added can squeeze the spectators into the rest of a small cell, which can cost more than on a wide face at this coverage. Only a metal atom that is added, bare or in a complex, may bond to spectators, and not if one of its ligands is their like. Any other bond to one counts as another species, and so as another step. Whether such a layer would form, or last at a process's temperature, isn't tested here.", "the_layer_alone_in_rev-vdW-DF2": {"copies_by_their_bonds": {"C to 1 Si": 6}}, "known_errors": ["Against 9 binding energies of H, O and small molecules on Ru, Rh and Ir, derived from measurements, the mean absolute error was 0.33 eV (29% of the mean size) in rev-vdW-DF2, 0.49 (43%) in r²SCAN+rVV10, 0.33 (29%) in optB88-vdW and 0.29 (25%) in RPBE. In rev-vdW-DF2, all of them were too strong. RPBE's error is mostly that of NH₃ and two alkanes, which it binds too weakly or not at all. In rev-vdW-DF2, 7 differences between them of over 0.2 eV (0.61 on average) were 25% off, and 100% had the right sign. So rev-vdW-DF2 missed our pass mark (0.2 eV and 25%, with differences under 50% off and 85% right in sign). Trends between faces are barely tested. No measured case had a halogen, a precursor or a large ligand, or was on Mo or a compound.", "That check is of clean faces. Among spectators only two values were checked, water's binding among O on Ru and CO's barrier to burning among O on Rh (with 0.44 of a layer, against the measured 0.5), and the mean absolute error was 0.18 eV (20% of the mean size) in rev-vdW-DF2, 0.33 (37%) in r²SCAN+rVV10, 0.18 (21%) in optB88-vdW and 0.27 (30%) in RPBE. These are too few for a pass.", "A lower arrangement may exist. A fragment that is no step's reactant has seldom had such a start.", "Of 161 random states and tops on covered faces, a search twice as long from another seed found one lower by over 0.1 eV for 29 (18%), by 1.12 eV at most, and only a higher one for 25. It found one for 1 of the 2 that had none.", "In 14 random cases with no spin in the narrower cells, VASP's r²SCAN+rVV10 gave the saddles' heights over their two ends within 0.008 eV of this program's on average (1.0% of their mean size), and 0.04 eV at worst."], "search": "The learned potential PET-MAD relaxed 56 starts, and then 32 changes to the lowest. Another learned potential relaxed the lowest again. DFT relaxed 5 of the proposed structures.", "reaction": "SiH4(g) → SiH3* + 0.5 H2(g)", "its_energy_eV": {"covered": {"rev-vdW-DF2": -0.38, "r²SCAN+rVV10": -0.52, "optB88-vdW": -0.3, "RPBE": 0.36, "range": "0.88 eV, 226% of their mean size (0.22 eV without RPBE)", "signs": "differ, but only by RPBE's"}, "clean": {"rev-vdW-DF2": -0.88, "r²SCAN+rVV10": -0.97, "optB88-vdW": -0.89, "RPBE": -0.53}}, "rise_from_the_clean_face_eV": {"rev-vdW-DF2": 0.5, "r²SCAN+rVV10": 0.45, "optB88-vdW": 0.59, "RPBE": 0.89, "range": "0.44 eV, 72% of their mean size (0.14 eV without RPBE)", "signs": "agree"}, "in_rev-vdW-DF2": {"bonded": "Si to 1 Ni and 1 Si; H to 1 Ni", "bonded_on_the_clean_face": "Si to 1 Si", "bonds_to_the_slab_Å": {"Si1–Si(s)": [2.32], "Si1–Ni(s)": [2.34], "H3–Ni(s)": [1.62]}, "own_bonds_Å": {"Si1–H2": 1.5, "Si1–H3": 1.61, "Si1–H4": 1.5}, "bader_charge_e": -0.07, "bader_charges_e": {"Si1": 1.75, "H2": -0.64, "H3": -0.53, "H4": -0.65}, "work_function_eV": {"the_layer_alone": 4.12, "with_it": 4.11}, "wavenumbers_cm-1": "95 217 307 451 475 593 725 903 1352 1617 2114 2126", "to_the_nearest_spectators_Å": ["H4–H(l) 2.03", "H3–H(l) 2.13", "H4–H(l) 2.32"], "structure_Å": "Si1 0.00 0.00 1.63; H2 -0.68 -0.92 2.60; H3 -1.24 0.98 1.33; H4 0.94 0.89 2.39; Si(s) 0.45 -0.96 -0.44; Ni(s) -1.05 0.86 -0.28; H(l) 2.88 0.29 2.37; H(l) -2.59 2.35 2.24; H(l) 2.32 2.68 1.91"}, "run_times": ["a search for a fragment's layers with the learned potential PET-MAD (154 atoms): 2,962 s on 16 vCPUs (AMD EPYC).", "anneals by molecular dynamics, and relaxations with a learned potential, and not DFT (114 atoms): 121 s on one shared H100.", "relaxations with a learned potential, and not DFT, 2 runs (114 to 118 atoms): 1 to 2 s each on one shared H100.", "rev-vdW-DF2 relaxation of a slab in our DFT code, 9 runs (114 to 118 atoms): 107 to 229 s each on 16 vCPUs (AMD EPYC).", "rev-vdW-DF2 single point on a slab in our DFT code, with a search for lower electronic states, 4 runs (114 to 118 atoms): 39 to 384 s each on 16 vCPUs (AMD EPYC).", "a search for a fragment's poses with the learned potential PET-MAD (94 atoms): 210 s on 16 vCPUs (AMD EPYC).", "a search for a fragment's poses among spectators with the learned potential PET-MAD (118 atoms): 477 s on 16 vCPUs (AMD EPYC).", "r²SCAN+rVV10 single point on a slab in our DFT code, with a search for lower electronic states, 2 runs (114 to 118 atoms): 222 to 242 s each on 16 vCPUs (AMD EPYC).", "optB88-vdW single point on a slab in our DFT code, with a search for lower electronic states, 2 runs (114 to 118 atoms): 71 to 110 s each on 16 vCPUs (AMD EPYC).", "RPBE single point on a slab in our DFT code, with a search for lower electronic states, 2 runs (114 to 118 atoms): 58 to 72 s each on 16 vCPUs (AMD EPYC).", "rev-vdW-DF2 force constants of an adsorbate by finite differences in our DFT code (118 atoms): 533 s on 16 vCPUs (AMD EPYC)."]}